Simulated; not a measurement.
{"material": "ErPt₂ on Ge(001)", "family": "metallic compounds on silicon and germanium", "design": {"semiconductor": "Ge", "face": "(001)", "contact": "ErPt2"}, "name": "ErPt₂ on Ge(001)", "semiconductor": "Ge", "semiconductor_face": "(001)", "contact": "ErPt2", "contact_structure": "relaxed from COD 1524291", "contact_space_group": "Fd-3m", "spin": "none, so any magnetic order is left out", "terminating_element": null, "segregated_element": null, "method": "Periodic cells of alternating semiconductor and contact, each with two interfaces and its own orientation of the contact, which takes the strain. The learned potential PET-MAD chose each cell's endings and arrangement. Our DFT code then relaxed all but the semiconductor's middle in r²SCAN (PAW, 480 eV). A barrier joins r²SCAN's Fermi level to the bulk's HSE06 band edges through the electrostatic potential in that middle, with spin–orbit coupling in the valence edge. It and the interface energy are means of the cell's two interfaces. The interface energy is against the bulk semiconductor and the strained contact, whose strain energy is the learned potential's, at the chemical potentials given, which are in the middle of any range that is left free, and against the pure element for any added atoms. That with no reservoir has each cell at the potentials that favour it least, of those that the two crystals allow. A relaxation has settled once its forces are under 0.12 eV/Å and the next step promises under 0.03 eV, or once they are under 0.35 eV/Å and two steps have gained under 0.03 eV.", "check_against_measurements": {"summary": "This method failed its comparison with measurements on such contacts. Against published barriers of 12 compound contacts on Si and Ge, half of them sputtered nitrides and most with one reading, it was 0.30 eV off (root mean square). The difference between two contacts was 0.36 eV off, which is worse than the 0.26 eV of predicting none, and had the right sign in only 7 of 18 pairs that differ by 0.2 eV or more. Three of the nitrides, including the worst miss, had an amorphous layer at the interface, which the calculation lacks, but it fails without them too. SiGe and interface energies are unchecked. So these values are this method's, and aren't known to be a real contact's.", "properties": {}}, "known_limit": "In the comparison with measurements, six of the seven contacts on Ge whose electron barriers were calculated under 0.35 eV measure 0.49 to 0.60 eV. So a low calculated electron barrier on Ge, or a high one for holes, is probably not a real contact's. Where our DFT code holds a lanthanide's 4f shell in the core, it uses pslibrary's PAW files with an added f projector. That projector was set by agreement with VASP, so a repeat in VASP isn't wholly independent.", "notes": ["the 4f electrons of Er are held in the core, as for a trivalent atom", "every interface is clean and at 0 K; the search lets the outer 3 to 4 Å of each crystal mix, which for a reactive metal can take up most or all of the contact, as that may be only 11 Å thick", "the search is short and can miss the lowest arrangement, and the barriers have no image lowering or band bending", "the k-mesh is shifted to leave out the zone's centre, so states at a band's very edge aren't sampled; a negative barrier means that the Fermi level lies in the band, and its size is rough", "VASP supplied the band edges' small steps from the k-mesh to the true extrema, and the spin–orbit shift", "the learned potential was given Y in place of Er"], "caution": "Some of these results are doubtful; see the notes after them.", "electron_barrier_eV": 0.46, "hole_barrier_eV": 0.19, "hse06_band_gap_eV": 0.65, "interface_energy_J_per_m2": 0.43, "interface_energy_with_no_reservoir_J_per_m2": 1.08, "values_are": "means over the cells", "cells_without_a_result": 0, "barrier_standard_error_eV": 0.1, "barrier_standard_error_is": "from the difference between a cell's two interfaces", "chemical_potentials_against_the_elements_eV": {"Ge": 0.0, "Er": -1.82, "Pt": -0.91}, "cells": [{"contact_face": "(111)", "contact_strains_percent": [5.6, 1.7], "area_angstrom2": 80.5, "formula": "Er23Ge90Pt40", "electron_barrier_eV": 0.51, "hole_barrier_eV": 0.14, "interface_energy_J_per_m2": 0.4, "rough_electron_barriers_at_the_semiconductors_upper_and_lower_faces_from_the_field_in_its_middle_eV": [0.61, 0.41], "k_mesh": [6, 2, 1], "largest_force_eV_per_angstrom": 0.065, "relaxation_settled": true, "thickest_mixed_layer_angstrom": 2.6, "contact_atoms": 63, "contact_atoms_over_3.6_angstrom_from_the_semiconductors": 36, "structure_from_the_learned_potential": {"lattice_angstrom": [[4.013, 4.013, 0.0], [-12.04, 8.027, 0.0], [-6.927, 2.253, 41.049]], "species": ["Pt", "Pt", "Pt", "Pt", "Pt", "Pt", "Pt", "Pt", "Pt", "Er", "Er", "Er", "Ge", "Pt", "Pt", "Pt", "Er", "Er", "Pt", "Ge", "Ge", "Ge", "Ge", "Er", "Ge", "Ge", "Ge", "Ge", "Ge", "Ge", "Ge", "Ge", "Ge", "Ge", "Ge", "Ge", "Ge", "Ge", "Ge", "Ge", "Ge", "Ge", "Ge", "Ge", "Ge", "Ge", "Ge", "Ge", "Ge", "Ge", "Ge", "Ge", "Ge", "Ge", "Ge", "Ge", "Ge", "Ge", "Ge", "Ge", "Ge", "Ge", "Ge", "Ge", "Ge", "Ge", "Ge", "Ge", "Ge", "Ge", "Ge", "Ge", "Ge", "Ge", "Ge", "Ge", "Ge", "Ge", "Ge", "Ge", "Ge", "Ge", "Ge", "Ge", "Ge", "Ge", "Ge", "Ge", "Ge", "Ge", "Ge", "Ge", "Ge", "Ge", "Ge", "Ge", "Ge", "Ge", "Ge", "Ge", "Ge", "Ge", "Ge", "Ge", "Ge", "Ge", "Ge", "Ge", "Pt", "Er", "Er", "Er", "Er", "Pt", "Er", "Pt", "Pt", "Ge", "Pt", "Pt", "Pt", "Pt", "Pt", "Pt", "Pt", "Pt", "Er", "Er", "Er", "Pt", "Pt", "Pt", "Er", "Er", "Er", "Pt", "Pt", "Pt", "Pt", "Pt", "Pt", "Pt", "Pt", "Pt", "Er", "Er", "Er", "Pt", "Pt", "Pt", "Er", "Er", "Er"], "cartesian_positions_angstrom": [[2.79, 4.211, -17.348], [-5.293, 6.054, -17.01], [-10.62, 7.406, -17.049], [-8.758, 9.472, -17.057], [-3.393, 8.15, -16.987], [0.08, 4.956, -17.107], [-2.578, 5.561, -16.82], [-7.928, 6.861, -16.898], [-1.747, 2.898, -16.775], [-4.47, 3.556, -15.614], [-6.328, 9.149, -15.175], [0.766, 1.701, -15.248], [1.647, 5.084, -15.151], [-4.023, 6.707, -14.723], [-8.631, 11.122, -14.838], [-9.082, 7.858, -14.608], [-6.843, 5.678, -14.412], [-1.255, 4.465, -14.252], [-1.8, 7.129, -13.192], [-11.057, 7.663, -13.048], [-3.872, 4.634, -12.979], [-4.75, 7.895, -12.677], [-7.609, 7.99, -12.62], [2.078, 4.091, -12.46], [0.129, 2.035, -11.957], [-0.21, 5.889, -11.675], [-7.976, 5.928, -11.305], [-7.803, 10.023, -11.305], [-4.141, 6.099, -11.092], [-2.007, 2.153, -10.281], [1.983, 2.026, -10.136], [-1.969, 6.083, -9.94], [-5.915, 10.024, -9.81], [-6.101, 5.922, -9.728], [1.997, 4.114, -8.737], [-1.992, 4.015, -8.625], [-10.016, 8.106, -8.555], [-6.025, 8.0, -8.418], [-1.992, 7.952, -8.375], [0.028, 4.01, -7.205], [3.974, 4.061, -7.198], [-3.947, 3.973, -7.086], [-8.049, 8.088, -7.06], [-4.018, 7.99, -7.014], [0.003, 2.024, -5.721], [-8.035, 6.037, -5.671], [-8.033, 10.105, -5.688], [0.012, 5.977, -5.693], [-4.006, 5.976, -5.648], [-6.02, 10.033, -4.257], [-2.007, 6.02, -4.257], [-6.02, 6.02, -4.257], [2.007, 2.007, -4.257], [-2.007, 2.007, -4.257], [-10.033, 8.027, -2.838], [-2.007, 8.027, -2.838], [-6.02, 8.027, -2.838], [2.007, 4.013, -2.838], [-2.007, 4.013, -2.838], [-4.013, 8.027, -1.419], [0.0, 4.013, -1.419], [-4.013, 4.013, -1.419], [-8.027, 8.027, -1.419], [4.013, 4.013, -1.419], [-8.027, 6.02, 0.0], [0.0, 6.02, 0.0], [-4.013, 6.02, 0.0], [-8.027, 10.033, 0.0], [0.0, 2.007, 0.0], [-2.007, 6.02, 1.419], [2.007, 2.007, 1.419], [-2.007, 2.007, 1.419], [-6.02, 6.02, 1.419], [-6.02, 10.033, 1.419], [-2.007, 8.027, 2.838], [2.007, 4.013, 2.838], [-2.007, 4.013, 2.838], [-6.02, 8.027, 2.838], [-10.033, 8.027, 2.838], [0.0, 4.013, 4.257], [-8.027, 8.027, 4.257], [4.013, 4.013, 4.257], [-4.013, 4.013, 4.257], [-4.013, 8.027, 4.257], [-0.007, 6.012, 5.656], [-8.04, 10.027, 5.723], [0.055, 1.996, 5.688], [-4.016, 6.032, 5.669], [-8.08, 6.033, 5.69], [-1.991, 1.919, 7.026], [-6.046, 6.125, 7.053], [-2.005, 6.011, 7.085], [-6.048, 10.032, 7.185], [-10.024, 10.003, 7.213], [-6.031, 4.112, 8.382], [-1.98, 3.905, 8.399], [2.043, 4.039, 8.6], [-10.087, 7.982, 8.676], [-6.078, 8.028, 8.644], [-4.009, 4.036, 9.751], [-0.043, 3.951, 9.922], [-3.931, 8.127, 9.933], [-8.099, 8.066, 10.172], [-8.09, 11.937, 10.197], [-0.538, 6.065, 11.087], [-3.341, 5.996, 11.123], [0.473, 2.077, 11.522], [-7.988, 5.979, 11.617], [-8.472, 10.004, 11.709], [-5.916, 7.92, 12.562], [-10.318, 7.747, 12.765], [-1.865, 3.948, 13.002], [-5.951, 4.204, 13.004], [-0.0, 6.14, 13.41], [2.011, 3.986, 13.467], [-3.86, 6.091, 13.487], [-0.019, 1.907, 13.962], [-8.108, 9.471, 14.05], [-3.679, 7.966, 15.431], [-2.362, 2.513, 15.551], [-7.629, 11.489, 15.449], [-6.219, 8.747, 15.342], [-0.335, 4.521, 15.565], [-5.698, 6.027, 15.446], [-9.945, 9.54, 15.61], [-1.01, 7.287, 15.659], [2.163, 3.959, 17.175], [-8.409, 6.851, 16.22], [-3.032, 5.267, 16.621], [-7.756, 9.628, 17.494], [-6.36, 4.63, 17.632], [-0.559, 2.716, 17.494], [-10.675, 8.686, 18.241], [-5.337, 7.656, 17.997], [-0.062, 6.315, 18.135], [-6.058, 10.079, 19.662], [-4.65, 4.982, 19.683], [0.606, 3.432, 19.832], [-8.73, 10.829, 19.752], [-7.366, 5.502, 19.909], [-2.008, 4.17, 19.36], [-8.105, 8.114, 19.737], [-2.563, 6.874, 19.722], [-1.418, 1.495, 19.776], [-10.769, 8.784, 21.485], [-5.245, 7.56, 21.292], [0.021, 6.078, 21.391], [-8.687, 6.63, 21.956], [-2.908, 5.066, 21.741], [2.202, 3.951, 21.931], [-7.672, 9.684, 22.235], [-6.172, 4.492, 22.389], [-0.915, 3.005, 22.482]]}, "structure_relaxed_in_r2scan": {"lattice_angstrom": [[4.013, 4.013, 0.0], [-12.04, 8.027, 0.0], [-6.876, 2.199, 40.793]], "species": ["Pt", "Pt", "Pt", "Pt", "Pt", "Pt", "Pt", "Pt", "Pt", "Er", "Er", "Er", "Ge", "Pt", "Pt", "Pt", "Er", "Er", "Pt", "Ge", "Ge", "Ge", "Ge", "Er", "Ge", "Ge", "Ge", "Ge", "Ge", "Ge", "Ge", "Ge", "Ge", "Ge", "Ge", "Ge", "Ge", "Ge", "Ge", "Ge", "Ge", "Ge", "Ge", "Ge", "Ge", "Ge", "Ge", "Ge", "Ge", "Ge", "Ge", "Ge", "Ge", "Ge", "Ge", "Ge", "Ge", "Ge", "Ge", "Ge", "Ge", "Ge", "Ge", "Ge", "Ge", "Ge", "Ge", "Ge", "Ge", "Ge", "Ge", "Ge", "Ge", "Ge", "Ge", "Ge", "Ge", "Ge", "Ge", "Ge", "Ge", "Ge", "Ge", "Ge", "Ge", "Ge", "Ge", "Ge", "Ge", "Ge", "Ge", "Ge", "Ge", "Ge", "Ge", "Ge", "Ge", "Ge", "Ge", "Ge", "Ge", "Ge", "Ge", "Ge", "Ge", "Ge", "Ge", "Ge", "Pt", "Er", "Er", "Er", "Er", "Pt", "Er", "Pt", "Pt", "Ge", "Pt", "Pt", "Pt", "Pt", "Pt", "Pt", "Pt", "Pt", "Er", "Er", "Er", "Pt", "Pt", "Pt", "Er", "Er", "Er", "Pt", "Pt", "Pt", "Pt", "Pt", "Pt", "Pt", "Pt", "Pt", "Er", "Er", "Er", "Pt", "Pt", "Pt", "Er", "Er", "Er"], "cartesian_positions_angstrom": [[2.758, 4.221, -17.288], [-5.313, 5.994, -16.907], [-10.649, 7.357, -16.913], [-8.81, 9.467, -16.988], [-3.484, 8.156, -16.872], [0.065, 5.03, -17.032], [-2.584, 5.59, -16.732], [-7.935, 6.901, -16.769], [-1.733, 2.915, -16.721], [-4.464, 3.61, -15.579], [-6.366, 9.145, -15.129], [0.74, 1.665, -15.226], [1.661, 5.139, -15.074], [-3.99, 6.669, -14.643], [-8.722, 11.094, -14.786], [-9.14, 7.833, -14.5], [-6.894, 5.666, -14.403], [-1.269, 4.531, -14.298], [-1.779, 7.156, -13.215], [-11.139, 7.673, -12.999], [-3.77, 4.494, -12.847], [-4.82, 7.927, -12.673], [-7.589, 7.95, -12.562], [2.028, 4.021, -12.446], [0.069, 2.013, -11.93], [-0.2, 5.888, -11.687], [-7.967, 5.883, -11.271], [-7.83, 9.998, -11.27], [-4.119, 6.119, -11.105], [-2.038, 2.137, -10.263], [1.95, 1.995, -10.109], [-1.954, 6.116, -9.936], [-5.918, 10.03, -9.793], [-6.071, 5.92, -9.719], [1.994, 4.099, -8.728], [-2.002, 4.034, -8.628], [-10.008, 8.088, -8.52], [-6.016, 8.002, -8.422], [-1.979, 7.964, -8.358], [0.02, 4.013, -7.205], [3.972, 4.052, -7.186], [-3.943, 3.978, -7.071], [-8.031, 8.081, -7.053], [-4.013, 7.986, -7.016], [-0.002, 2.025, -5.721], [-8.034, 6.031, -5.67], [-8.033, 10.095, -5.682], [0.013, 5.978, -5.691], [-4.004, 5.981, -5.644], [-6.02, 10.033, -4.257], [-2.007, 6.02, -4.257], [-6.02, 6.02, -4.257], [2.007, 2.007, -4.257], [-2.007, 2.007, -4.257], [-10.033, 8.027, -2.838], [-2.007, 8.027, -2.838], [-6.02, 8.027, -2.838], [2.007, 4.013, -2.838], [-2.007, 4.013, -2.838], [-4.013, 8.027, -1.419], [0.0, 4.013, -1.419], [-4.013, 4.013, -1.419], [-8.027, 8.027, -1.419], [4.013, 4.013, -1.419], [-8.027, 6.02, 0.0], [0.0, 6.02, 0.0], [-4.013, 6.02, 0.0], [-8.027, 10.033, 0.0], [0.0, 2.007, 0.0], [-2.007, 6.02, 1.419], [2.007, 2.007, 1.419], [-2.007, 2.007, 1.419], [-6.02, 6.02, 1.419], [-6.02, 10.033, 1.419], [-2.007, 8.027, 2.838], [2.007, 4.013, 2.838], [-2.007, 4.013, 2.838], [-6.02, 8.027, 2.838], [-10.033, 8.027, 2.838], [0.0, 4.013, 4.257], [-8.027, 8.027, 4.257], [4.013, 4.013, 4.257], [-4.013, 4.013, 4.257], [-4.013, 8.027, 4.257], [-0.012, 6.014, 5.659], [-8.047, 10.027, 5.716], [0.052, 1.997, 5.688], [-4.019, 6.032, 5.676], [-8.077, 6.031, 5.685], [-1.996, 1.928, 7.019], [-6.051, 6.122, 7.059], [-2.007, 6.024, 7.101], [-6.052, 10.034, 7.168], [-10.026, 10.011, 7.216], [-6.044, 4.12, 8.408], [-1.988, 3.911, 8.397], [2.041, 4.054, 8.599], [-10.101, 7.978, 8.655], [-6.105, 8.038, 8.636], [-4.008, 4.045, 9.768], [-0.054, 3.966, 9.914], [-3.965, 8.12, 9.936], [-8.122, 8.12, 10.155], [-8.088, 11.95, 10.188], [-0.608, 6.075, 11.083], [-3.295, 6.015, 11.11], [0.549, 2.116, 11.476], [-7.982, 5.998, 11.604], [-8.462, 10.026, 11.749], [-5.974, 8.015, 12.525], [-10.364, 7.794, 12.687], [-1.886, 3.973, 13.088], [-5.987, 4.287, 13.121], [0.007, 6.16, 13.384], [1.986, 3.989, 13.57], [-3.904, 6.172, 13.444], [-0.046, 1.951, 13.879], [-8.124, 9.536, 14.107], [-3.676, 7.972, 15.453], [-2.37, 2.547, 15.536], [-7.734, 11.613, 15.409], [-6.207, 8.697, 15.28], [-0.342, 4.532, 15.547], [-5.675, 6.029, 15.456], [-10.014, 9.578, 15.592], [-0.997, 7.251, 15.619], [2.148, 3.947, 17.194], [-8.385, 6.818, 16.205], [-3.008, 5.264, 16.61], [-7.788, 9.658, 17.382], [-6.283, 4.585, 17.586], [-0.485, 2.616, 17.388], [-10.641, 8.668, 18.18], [-5.31, 7.655, 17.948], [-0.048, 6.374, 18.092], [-6.01, 10.036, 19.502], [-4.597, 5.04, 19.603], [0.634, 3.322, 19.747], [-8.672, 10.82, 19.677], [-7.33, 5.47, 19.82], [-1.942, 4.139, 19.222], [-8.087, 8.086, 19.587], [-2.456, 6.855, 19.677], [-1.451, 1.468, 19.673], [-10.724, 8.735, 21.408], [-5.181, 7.552, 21.173], [0.024, 5.994, 21.311], [-8.67, 6.628, 21.802], [-2.836, 5.011, 21.614], [2.207, 3.922, 21.824], [-7.61, 9.618, 22.032], [-6.124, 4.494, 22.23], [-0.909, 2.921, 22.329]]}}, {"contact_face": "(311)", "contact_strains_percent": [5.6, -4.5], "area_angstrom2": 48.3, "formula": "Er15Ge46Pt23", "electron_barrier_eV": 0.29, "hole_barrier_eV": 0.36, "interface_energy_J_per_m2": 0.47, "rough_electron_barriers_at_the_semiconductors_upper_and_lower_faces_from_the_field_in_its_middle_eV": [0.02, 0.55], "k_mesh": [6, 4, 1], "largest_force_eV_per_angstrom": 0.119, "relaxation_settled": true, "thickest_mixed_layer_angstrom": 3.0, "contact_atoms": 38, "contact_atoms_over_3.6_angstrom_from_the_semiconductors": 18, "structure_from_the_learned_potential": {"lattice_angstrom": [[4.013, 4.013, 0.0], [-8.027, 4.013, 0.0], [-2.721, -1.038, 36.747]], "species": ["Er", "Pt", "Pt", "Er", "Pt", "Er", "Er", "Pt", "Pt", "Ge", "Pt", "Ge", "Ge", "Ge", "Ge", "Pt", "Er", "Ge", "Ge", "Ge", "Ge", "Ge", "Ge", "Ge", "Ge", "Ge", "Ge", "Ge", "Ge", "Ge", "Ge", "Ge", "Ge", "Ge", "Ge", "Ge", "Ge", "Ge", "Ge", "Ge", "Ge", "Ge", "Ge", "Ge", "Ge", "Ge", "Ge", "Ge", "Ge", "Ge", "Ge", "Ge", "Ge", "Ge", "Ge", "Ge", "Er", "Er", "Er", "Ge", "Pt", "Ge", "Pt", "Pt", "Er", "Pt", "Er", "Pt", "Er", "Pt", "Pt", "Pt", "Er", "Pt", "Pt", "Pt", "Er", "Pt", "Er", "Pt", "Pt", "Pt", "Er", "Pt"], "cartesian_positions_angstrom": [[-2.661, 2.56, -15.349], [0.198, 1.923, -15.223], [2.08, 3.817, -15.204], [-4.884, 4.953, -15.126], [-1.587, 5.841, -15.107], [-0.283, 3.888, -13.117], [-3.731, 7.729, -13.138], [-2.958, 4.721, -12.984], [1.882, 2.191, -12.935], [-4.696, 2.79, -12.944], [-2.511, 2.0, -12.046], [-5.538, 4.596, -11.242], [1.974, 3.814, -10.959], [-3.183, 5.46, -10.587], [-0.549, 2.215, -10.482], [-3.618, 7.888, -10.004], [-4.347, 2.373, -9.849], [-1.897, 3.844, -8.851], [2.082, 3.276, -8.469], [-5.992, 4.749, -8.288], [0.013, 4.031, -7.209], [-3.856, 4.014, -7.166], [4.021, 4.022, -7.065], [-3.96, 6.002, -5.682], [-0.052, 2.06, -5.691], [0.005, 6.02, -5.713], [-2.007, 2.007, -4.257], [-2.007, 6.02, -4.257], [-6.02, 6.02, -4.257], [-2.007, 4.013, -2.838], [-6.02, 4.013, -2.838], [2.007, 4.013, -2.838], [0.0, 0.0, -1.419], [0.0, 4.013, -1.419], [-4.013, 4.013, -1.419], [0.0, 2.007, 0.0], [0.0, 6.02, 0.0], [-4.013, 6.02, 0.0], [-2.007, 6.02, 1.419], [2.007, 2.007, 1.419], [-2.007, 2.007, 1.419], [-6.02, 4.013, 2.838], [2.007, 4.013, 2.838], [-2.007, 4.013, 2.838], [0.0, 4.013, 4.257], [-4.013, 4.013, 4.257], [-8.027, 4.013, 4.257], [-0.014, 6.006, 5.672], [-4.008, 6.032, 5.677], [-0.009, 2.005, 5.719], [-2.016, 5.992, 7.127], [-2.068, 1.916, 7.146], [2.054, 2.12, 7.142], [-5.916, 4.012, 8.539], [-2.201, 3.987, 8.579], [2.01, 3.99, 8.892], [0.025, 1.953, 9.328], [-4.124, 1.998, 9.815], [-4.025, 5.857, 10.193], [-6.225, 3.914, 11.08], [-1.976, 3.717, 11.003], [0.405, 3.672, 11.603], [2.011, 2.079, 12.36], [-3.278, 1.795, 12.535], [-0.635, 0.796, 12.725], [-4.078, 4.329, 12.88], [-1.903, 5.959, 13.502], [-2.094, 3.146, 14.452], [0.71, 3.763, 14.623], [-4.488, 6.601, 14.656], [-6.29, 4.587, 14.682], [-0.713, 1.092, 15.633], [-3.888, 4.12, 16.278], [-1.032, 3.378, 17.0], [-3.166, 7.376, 16.952], [1.03, 5.362, 17.05], [1.936, 2.366, 17.336], [-1.395, 5.772, 18.131], [-0.709, 1.025, 18.826], [-5.819, 4.107, 19.27], [0.203, 4.041, 19.286], [-3.801, 6.086, 19.248], [-3.004, 3.224, 19.516], [1.863, 2.43, 20.519]]}, "structure_relaxed_in_r2scan": {"lattice_angstrom": [[4.013, 4.013, 0.0], [-8.027, 4.013, 0.0], [-2.728, -1.065, 36.578]], "species": ["Er", "Pt", "Pt", "Er", "Pt", "Er", "Er", "Pt", "Pt", "Ge", "Pt", "Ge", "Ge", "Ge", "Ge", "Pt", "Er", "Ge", "Ge", "Ge", "Ge", "Ge", "Ge", "Ge", "Ge", "Ge", "Ge", "Ge", "Ge", "Ge", "Ge", "Ge", "Ge", "Ge", "Ge", "Ge", "Ge", "Ge", "Ge", "Ge", "Ge", "Ge", "Ge", "Ge", "Ge", "Ge", "Ge", "Ge", "Ge", "Ge", "Ge", "Ge", "Ge", "Ge", "Ge", "Ge", "Er", "Er", "Er", "Ge", "Pt", "Ge", "Pt", "Pt", "Er", "Pt", "Er", "Pt", "Er", "Pt", "Pt", "Pt", "Er", "Pt", "Pt", "Pt", "Er", "Pt", "Er", "Pt", "Pt", "Pt", "Er", "Pt"], "cartesian_positions_angstrom": [[-2.666, 2.604, -15.316], [0.195, 1.965, -15.176], [2.08, 3.864, -15.108], [-4.887, 4.98, -15.073], [-1.577, 5.814, -15.071], [-0.273, 3.898, -13.097], [-3.719, 7.717, -13.14], [-2.955, 4.681, -13.01], [1.875, 2.184, -12.883], [-4.711, 2.776, -12.916], [-2.521, 1.996, -12.043], [-5.489, 4.576, -11.23], [2.032, 3.831, -10.93], [-3.107, 5.456, -10.612], [-0.522, 2.188, -10.519], [-3.569, 7.882, -10.044], [-4.303, 2.393, -9.877], [-1.883, 3.827, -8.872], [2.06, 3.265, -8.461], [-6.015, 4.732, -8.286], [-0.002, 4.016, -7.194], [-3.871, 4.029, -7.157], [3.999, 4.012, -7.057], [-3.969, 6.009, -5.669], [-0.05, 2.039, -5.679], [-0.0, 6.023, -5.716], [-2.007, 2.007, -4.257], [-2.007, 6.02, -4.257], [-6.02, 6.02, -4.257], [-2.007, 4.013, -2.838], [-6.02, 4.013, -2.838], [2.007, 4.013, -2.838], [0.0, 0.0, -1.419], [0.0, 4.013, -1.419], [-4.013, 4.013, -1.419], [0.0, 2.007, 0.0], [0.0, 6.02, 0.0], [-4.013, 6.02, 0.0], [-2.007, 6.02, 1.419], [2.007, 2.007, 1.419], [-2.007, 2.007, 1.419], [-6.02, 4.013, 2.838], [2.007, 4.013, 2.838], [-2.007, 4.013, 2.838], [0.0, 4.013, 4.257], [-4.013, 4.013, 4.257], [-8.027, 4.013, 4.257], [-0.024, 6.008, 5.677], [-4.01, 6.029, 5.684], [-0.006, 2.005, 5.707], [-2.021, 5.99, 7.15], [-2.061, 1.934, 7.151], [2.042, 2.102, 7.161], [-5.826, 4.006, 8.562], [-2.116, 3.993, 8.581], [2.062, 4.008, 8.869], [0.069, 1.961, 9.386], [-4.07, 2.018, 9.82], [-4.008, 5.816, 10.245], [-6.293, 3.929, 11.034], [-1.994, 3.761, 11.015], [0.413, 3.695, 11.585], [1.969, 2.08, 12.345], [-3.253, 1.798, 12.543], [-0.622, 0.767, 12.751], [-4.084, 4.341, 12.838], [-1.905, 5.973, 13.432], [-2.08, 3.212, 14.393], [0.707, 3.751, 14.596], [-4.489, 6.585, 14.632], [-6.272, 4.554, 14.652], [-0.706, 1.113, 15.562], [-3.866, 4.121, 16.213], [-1.015, 3.382, 16.939], [-3.198, 7.399, 16.92], [1.042, 5.352, 16.993], [1.969, 2.365, 17.286], [-1.401, 5.771, 18.077], [-0.71, 1.069, 18.746], [-5.815, 4.125, 19.175], [0.178, 4.03, 19.209], [-3.796, 6.108, 19.196], [-3.015, 3.221, 19.426], [1.85, 2.422, 20.443]]}}, {"contact_face": "(100)", "contact_strains_percent": [5.6, 5.6], "area_angstrom2": 64.4, "formula": "Er15Ge64Pt27", "electron_barrier_eV": 0.58, "hole_barrier_eV": 0.07, "interface_energy_J_per_m2": 0.43, "rough_electron_barriers_at_the_semiconductors_upper_and_lower_faces_from_the_field_in_its_middle_eV": [0.52, 0.65], "k_mesh": [4, 4, 1], "largest_force_eV_per_angstrom": 0.086, "relaxation_settled": true, "thickest_mixed_layer_angstrom": 1.2, "contact_atoms": 42, "contact_atoms_over_3.6_angstrom_from_the_semiconductors": 24, "structure_from_the_learned_potential": {"lattice_angstrom": [[8.027, 0.0, 0.0], [0.0, 8.027, 0.0], [-3.577, -3.208, 35.317]], "species": ["Er", "Er", "Pt", "Pt", "Pt", "Pt", "Er", "Er", "Ge", "Pt", "Pt", "Pt", "Ge", "Ge", "Ge", "Ge", "Ge", "Ge", "Ge", "Ge", "Ge", "Ge", "Ge", "Ge", "Ge", "Ge", "Ge", "Ge", "Ge", "Ge", "Ge", "Ge", "Ge", "Ge", "Ge", "Ge", "Ge", "Ge", "Ge", "Ge", "Ge", "Ge", "Ge", "Ge", "Ge", "Ge", "Ge", "Ge", "Ge", "Ge", "Ge", "Ge", "Ge", "Ge", "Ge", "Ge", "Ge", "Ge", "Ge", "Ge", "Ge", "Ge", "Ge", "Ge", "Ge", "Ge", "Ge", "Ge", "Ge", "Ge", "Er", "Ge", "Ge", "Ge", "Ge", "Ge", "Er", "Er", "Pt", "Pt", "Pt", "Pt", "Er", "Er", "Pt", "Pt", "Pt", "Pt", "Er", "Er", "Pt", "Pt", "Pt", "Pt", "Er", "Er", "Pt", "Pt", "Pt", "Pt", "Er", "Er", "Pt", "Pt", "Pt", "Pt"], "cartesian_positions_angstrom": [[3.105, 1.953, -14.748], [7.149, 5.88, -14.707], [5.894, 2.646, -14.003], [1.98, 6.968, -13.766], [7.828, 0.594, -13.734], [4.2, 5.004, -13.623], [4.966, 7.94, -12.761], [1.499, 4.128, -12.537], [6.288, 4.356, -12.307], [2.064, 1.256, -12.22], [7.699, 6.397, -11.649], [4.319, 2.855, -11.615], [7.853, 0.827, -11.294], [3.905, 5.442, -11.158], [1.698, 6.083, -10.097], [5.972, 1.986, -10.014], [2.53, 2.138, -9.994], [5.99, 6.068, -9.895], [2.078, 0.058, -8.634], [1.952, 4.096, -8.573], [6.121, 3.991, -8.527], [5.913, 0.045, -8.471], [0.016, 0.048, -7.193], [4.027, 4.029, -7.176], [3.956, 7.998, -7.043], [0.031, 3.999, -7.055], [4.012, 5.983, -5.667], [3.999, 2.03, -5.695], [0.012, 6.062, -5.71], [0.007, 1.988, -5.67], [6.02, 2.007, -4.257], [6.02, 6.02, -4.257], [2.007, 2.007, -4.257], [2.007, 6.02, -4.257], [6.02, 4.013, -2.838], [6.02, 8.027, -2.838], [2.007, 4.013, -2.838], [2.007, 8.027, -2.838], [0.0, 0.0, -1.419], [0.0, 4.013, -1.419], [4.013, 0.0, -1.419], [4.013, 4.013, -1.419], [0.0, 2.007, 0.0], [0.0, 6.02, 0.0], [4.013, 2.007, 0.0], [4.013, 6.02, 0.0], [2.007, 6.02, 1.419], [2.007, 2.007, 1.419], [6.02, 6.02, 1.419], [6.02, 2.007, 1.419], [2.007, 8.027, 2.838], [2.007, 4.013, 2.838], [6.02, 8.027, 2.838], [6.02, 4.013, 2.838], [4.013, 4.013, 4.257], [4.013, 0.0, 4.257], [8.027, 4.013, 4.257], [8.027, 0.0, 4.257], [4.045, 6.054, 5.716], [4.034, 1.963, 5.705], [8.039, 5.988, 5.657], [7.96, 2.047, 5.676], [1.969, 1.874, 7.024], [1.984, 6.01, 7.134], [6.09, 6.016, 7.144], [5.994, 2.065, 7.233], [6.791, 0.003, 8.482], [1.944, 3.839, 8.452], [1.36, 8.044, 8.548], [5.64, 4.099, 8.668], [3.704, 6.568, 9.692], [7.884, 3.724, 9.726], [4.45, 1.536, 10.675], [0.523, 5.832, 10.837], [2.711, 3.473, 10.822], [6.436, 7.439, 10.94], [1.319, 0.705, 11.503], [5.662, 4.367, 11.655], [0.5, 3.52, 12.247], [4.354, 7.647, 12.423], [2.655, 5.542, 12.168], [6.475, 1.464, 12.516], [3.541, 2.446, 13.514], [7.519, 6.616, 13.586], [0.619, 1.612, 14.253], [4.446, 5.461, 14.225], [2.352, 7.363, 14.216], [6.617, 3.592, 14.312], [5.485, 0.495, 15.292], [1.482, 4.471, 15.093], [4.566, 3.516, 16.148], [0.467, 7.661, 16.135], [6.376, 5.679, 16.11], [2.68, 1.341, 16.049], [7.492, 2.535, 17.014], [3.423, 6.442, 16.98], [0.453, 5.518, 17.809], [4.527, 1.57, 18.047], [2.361, 3.423, 17.775], [6.565, 7.659, 17.983], [1.565, 0.63, 18.776], [5.596, 4.616, 18.834], [0.375, 3.521, 19.658], [4.457, 7.366, 19.652], [2.44, 5.376, 19.634], [6.454, 1.488, 19.971]]}, "structure_relaxed_in_r2scan": {"lattice_angstrom": [[8.027, 0.0, 0.0], [0.0, 8.027, 0.0], [-3.536, -3.202, 35.136]], "species": ["Er", "Er", "Pt", "Pt", "Pt", "Pt", "Er", "Er", "Ge", "Pt", "Pt", "Pt", "Ge", "Ge", "Ge", "Ge", "Ge", "Ge", "Ge", "Ge", "Ge", "Ge", "Ge", "Ge", "Ge", "Ge", "Ge", "Ge", "Ge", "Ge", "Ge", "Ge", "Ge", "Ge", "Ge", "Ge", "Ge", "Ge", "Ge", "Ge", "Ge", "Ge", "Ge", "Ge", "Ge", "Ge", "Ge", "Ge", "Ge", "Ge", "Ge", "Ge", "Ge", "Ge", "Ge", "Ge", "Ge", "Ge", "Ge", "Ge", "Ge", "Ge", "Ge", "Ge", "Ge", "Ge", "Ge", "Ge", "Ge", "Ge", "Er", "Ge", "Ge", "Ge", "Ge", "Ge", "Er", "Er", "Pt", "Pt", "Pt", "Pt", "Er", "Er", "Pt", "Pt", "Pt", "Pt", "Er", "Er", "Pt", "Pt", "Pt", "Pt", "Er", "Er", "Pt", "Pt", "Pt", "Pt", "Er", "Er", "Pt", "Pt", "Pt", "Pt"], "cartesian_positions_angstrom": [[3.191, 2.05, -14.673], [7.223, 5.954, -14.659], [5.912, 2.648, -13.937], [1.906, 6.911, -13.733], [7.822, 0.617, -13.736], [4.104, 4.965, -13.591], [4.969, 7.925, -12.739], [1.499, 4.101, -12.465], [6.217, 4.448, -12.336], [2.099, 1.236, -12.273], [7.711, 6.404, -11.695], [4.304, 2.864, -11.6], [7.862, 0.859, -11.283], [3.898, 5.42, -11.109], [1.656, 6.086, -10.115], [5.975, 1.968, -10.012], [2.493, 2.128, -10.026], [6.028, 6.07, -9.905], [2.084, 0.045, -8.642], [1.915, 4.087, -8.588], [6.125, 3.986, -8.536], [5.923, 0.041, -8.464], [0.024, 0.048, -7.192], [4.015, 4.015, -7.205], [3.961, 7.994, -7.042], [0.014, 4.005, -7.038], [4.011, 5.97, -5.68], [3.994, 2.033, -5.703], [0.014, 6.066, -5.704], [0.008, 1.988, -5.667], [6.02, 2.007, -4.257], [6.02, 6.02, -4.257], [2.007, 2.007, -4.257], [2.007, 6.02, -4.257], [6.02, 4.013, -2.838], [6.02, 8.027, -2.838], [2.007, 4.013, -2.838], [2.007, 8.027, -2.838], [0.0, 0.0, -1.419], [0.0, 4.013, -1.419], [4.013, 0.0, -1.419], [4.013, 4.013, -1.419], [0.0, 2.007, 0.0], [0.0, 6.02, 0.0], [4.013, 2.007, 0.0], [4.013, 6.02, 0.0], [2.007, 6.02, 1.419], [2.007, 2.007, 1.419], [6.02, 6.02, 1.419], [6.02, 2.007, 1.419], [2.007, 8.027, 2.838], [2.007, 4.013, 2.838], [6.02, 8.027, 2.838], [6.02, 4.013, 2.838], [4.013, 4.013, 4.257], [4.013, 0.0, 4.257], [8.027, 4.013, 4.257], [8.027, 0.0, 4.257], [4.045, 6.061, 5.715], [4.048, 1.962, 5.705], [8.04, 5.994, 5.675], [7.969, 2.045, 5.679], [1.981, 1.883, 7.025], [2.001, 6.045, 7.153], [6.081, 6.026, 7.158], [6.009, 2.079, 7.237], [6.786, 0.023, 8.509], [1.982, 3.857, 8.464], [1.37, 8.074, 8.586], [5.597, 4.11, 8.688], [3.698, 6.579, 9.771], [7.884, 3.781, 9.689], [4.472, 1.529, 10.69], [0.47, 5.799, 10.923], [2.701, 3.443, 10.833], [6.467, 7.447, 10.957], [1.355, 0.668, 11.607], [5.694, 4.345, 11.682], [0.491, 3.448, 12.223], [4.338, 7.642, 12.424], [2.618, 5.527, 12.152], [6.417, 1.454, 12.555], [3.606, 2.482, 13.51], [7.512, 6.643, 13.618], [0.583, 1.602, 14.253], [4.435, 5.458, 14.166], [2.319, 7.322, 14.194], [6.63, 3.608, 14.292], [5.425, 0.445, 15.267], [1.448, 4.424, 15.006], [4.585, 3.541, 16.112], [0.5, 7.699, 16.155], [6.365, 5.72, 16.026], [2.727, 1.346, 15.945], [7.462, 2.474, 16.95], [3.353, 6.355, 16.914], [0.422, 5.48, 17.713], [4.533, 1.611, 17.987], [2.324, 3.442, 17.666], [6.534, 7.64, 17.931], [1.682, 0.705, 18.68], [5.721, 4.693, 18.742], [0.316, 3.446, 19.511], [4.324, 7.297, 19.409], [2.309, 5.307, 19.615], [6.406, 1.414, 19.909]]}}], "notes_on_the_results": {"notes": ["at electron barriers under 0.28 eV the Fermi level is inside r²SCAN's own conduction band, whose electrons may hold the barrier up", "at hole barriers under 0.02 eV the Fermi level is inside r²SCAN's own valence band, whose holes may hold the barrier up", "in 2 of its 3 cells the two crystals have mixed, so the interface isn't abrupt: the barrier there is that of the mixed layer found, and not of the contact's own crystal and face, and the interface energy includes the heat of that reaction, as far as this thin cell and short search let it go", "the search could add or remove atoms at the chemical potentials given, as if from a reservoir, and the interface energy includes what that gained; had the two crystals been their only source, with pure elements left over, the same cells would give 1.08 J/m², or less if those elements reacted in turn"]}, "run_times": ["structure search with the learned potential PET-MAD, 3 runs (84 to 153 atoms): 517 to 895 s each on 16 vCPUs (AMD EPYC).", "r²SCAN relaxation in our DFT code, 3 runs (84 to 153 atoms): 102 to 269 s each on 16 vCPUs (AMD EPYC).", "r²SCAN single point in our DFT code (153 atoms): 434 s on 60 vCPUs (AMD EPYC).", "r²SCAN single point in our DFT code, 2 runs (84 to 106 atoms): 159 to 333 s each on 16 vCPUs (AMD EPYC, Intel Xeon)."]}